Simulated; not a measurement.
{"material": "amorphous Si₆₇La₃₃ oxynitride with 55% N", "family": "silicate glasses and oxynitrides", "design": {"base": "Si", "second": "La", "second_percent": 33, "third": null, "third_percent": 0, "fourth": null, "fourth_percent": 0, "nitrogen": 55}, "nominal_atomic_percent": {"La": 13.53, "N": 32.45, "O": 26.55, "Si": 27.47}, "method": "One cell of this glass, which learned potentials quenched from the melt and DFT then relaxed. One cell's values scatter about the glass's. Springs kept the hot anions from pairing. So fast a quench leaves more disorder than a real glass has, and the composition may really crystallise or unmix. VASP then calculated the cells in r²SCAN+rVV10 at one k-point, without spin. A cell counts as relaxed if no force is over 0.15 eV/Å. A learned potential proposes how the ions follow a strain or a field, and directions in which it slides are pinned. That can leave one cell's modulus a fifth too high. The moduli are Voigt's averages, an upper bound. Neighbours are counted within 1.32 times the cation's usual distance to its three nearest anions, and their means are over the cations. The mean bond length averages each kind of bond's median. The formation energy is from the elements' crystals and molecules, whose runs had their own cutoff and k-meshes, with no correction. The electrons' responses are plain r²SCAN's. The spectrum is of independent electrons on a finer mesh, with the empty bands raised by HSE06's shift. Tauc's line is fitted where α is 30,000 to 200,000 per cm, and no gap is given where it ends well below the cells' lowest transitions. The index is at 633 nm, from ε∞ in a finite field, with that spectrum's dispersion.", "check_against_measurements": {"summary": "Against measurements on dense films and bulk glasses of oxides and oxynitrides, this method's mean error, and its root-mean-square error in a change, were: density 1% low and 5% (45 cases); Young's modulus 18% low and 21% (29 cases); index 1% high and 3% (34 cases); dielectric constant κ 3% low and 37% (76 cases); Tauc gap 13% low and 23% (31 cases, and 1 with no value). Over amorphous materials of all sorts, they were 1% high and 2% for 50 bond lengths, and 1% high and 13% for 53 coordination numbers. No formation energy or thermal conductivity was compared.", "properties": {"density": {"bar": "met", "least_change_taken_as_resolved": "12%"}, "Young's modulus": {"bar": "missed, with an error in a change of 21% (23% among films), against a bar of 11% and 64% for predicting no change", "least_change_taken_as_resolved": "26%"}, "refractive index": {"bar": "missed, with an error in a change of 4.1% among films, against a bar of 3.5% and 19% for predicting no change", "least_change_taken_as_resolved": "7%"}, "dielectric constant κ": {"bar": "missed, with an error in a change of 37% (45% among films), against a bar of 15% and 90% for predicting no change", "least_change_taken_as_resolved": "45%"}, "Tauc gap": {"bar": "missed, with an error in a change of 23%, against a bar of 9% and 39% for predicting no change", "least_change_taken_as_resolved": "26%"}, "mean bond length": {"bar": "missed, with an error in a change of 2.7% among films, against a bar of 2% and 22% for predicting no change", "least_change_taken_as_resolved": "4%"}, "mean coordination number": {"bar": "missed, with an error in a change of 13% (15% among films), against a bar of 10% and 69% for predicting no change", "least_change_taken_as_resolved": "17%"}}}, "atoms_in_the_cell": {"La": 14, "N": 32, "O": 27, "Si": 27}, "density_g_per_cm3": 4.419, "youngs_modulus_gpa": 117.545, "mean_coordination": 5.122, "mean_bond_length_angstrom": 2.134, "formation_energy_ev_per_atom": -2.21, "bulk_modulus_gpa": 93.939, "shear_modulus_gpa": 45.509, "failures": [], "structure_from_the_learned_potential": {"cubic_cell_side_angstrom": 11.047, "positions_angstrom": {"La": [[9.078, 0.373, 6.629], [2.379, 3.873, 1.44], [0.809, 8.051, 1.878], [10.113, 4.865, 4.421], [2.147, 1.442, 7.335], [4.973, 0.076, 5.249], [8.721, 10.138, 10.672], [10.937, 2.069, 9.877], [9.679, 7.151, 7.495], [2.103, 5.397, 6.528], [6.144, 5.657, 0.425], [5.044, 0.864, 1.786], [10.844, 0.61, 2.442], [3.028, 8.869, 7.881]], "N": [[3.97, 10.404, 10.679], [8.148, 2.442, 5.383], [1.9, 7.576, 10.655], [6.377, 0.98, 3.537], [10.351, 5.986, 2.054], [9.011, 0.189, 4.146], [5.613, 9.319, 9.122], [4.191, 0.382, 7.873], [3.173, 4.974, 4.14], [6.472, 9.6, 0.798], [0.926, 9.293, 4.047], [7.946, 5.431, 3.559], [2.769, 6.427, 1.837], [11.035, 9.376, 6.906], [3.948, 3.177, 8.24], [9.772, 4.542, 7.305], [5.349, 8.971, 6.326], [8.702, 4.43, 0.87], [5.744, 3.919, 4.673], [9.564, 1.406, 0.582], [7.729, 7.111, 1.316], [5.936, 1.259, 9.405], [9.148, 9.452, 1.974], [3.522, 5.036, 10.613], [10.494, 8.504, 9.543], [0.662, 3.44, 5.556], [8.323, 2.762, 9.155], [1.534, 10.542, 9.104], [3.238, 2.388, 5.09], [7.047, 4.41, 7.072], [4.693, 7.482, 0.053], [0.117, 6.827, 5.513]], "O": [[6.974, 7.302, 7.63], [5.825, 3.758, 10.03], [10.684, 1.831, 7.41], [1.066, 2.658, 3.036], [1.056, 6.806, 8.224], [1.169, 3.627, 8.148], [4.012, 7.688, 4.059], [5.905, 1.998, 6.659], [2.143, 1.459, 10.92], [1.128, 0.82, 4.799], [2.726, 10.236, 5.967], [7.059, 2.269, 0.62], [0.291, 3.83, 0.409], [4.211, 2.94, 2.59], [7.778, 9.732, 7.585], [3.665, 7.041, 6.536], [7.199, 9.001, 3.477], [7.825, 5.502, 9.068], [3.288, 10.834, 3.485], [5.096, 5.71, 8.597], [8.704, 2.521, 2.817], [10.6, 5.999, 10.299], [6.019, 6.527, 5.235], [1.276, 10.265, 0.894], [5.335, 5.833, 2.783], [9.954, 10.981, 8.935], [9.437, 8.723, 4.85]], "Si": [[8.598, 2.669, 1.188], [6.911, 2.499, 10.022], [0.02, 8.543, 5.324], [7.922, 1.528, 3.944], [5.197, 9.024, 10.855], [4.811, 7.586, 5.502], [5.008, 1.901, 8.028], [3.731, 6.277, 3.21], [8.61, 5.882, 2.075], [0.574, 7.2, 9.74], [2.056, 10.454, 4.497], [8.734, 9.638, 3.677], [6.352, 5.425, 4.062], [1.601, 2.423, 4.557], [6.58, 5.762, 7.969], [0.043, 9.813, 8.581], [6.749, 3.224, 5.872], [10.98, 3.401, 7.089], [4.123, 3.533, 4.165], [3.206, 6.669, 0.163], [6.429, 8.874, 7.626], [4.941, 10.908, 9.297], [4.383, 4.362, 9.332], [7.482, 8.687, 1.864], [10.324, 5.065, 0.569], [2.187, 10.868, 10.709], [8.387, 4.131, 8.189]]}}, "structure_relaxed_by_dft": {"cubic_cell_side_angstrom": 11.042, "positions_angstrom": {"La": [[9.179, 0.283, 6.538], [2.387, 3.839, 1.402], [0.786, 8.04, 1.87], [10.052, 4.774, 4.443], [2.151, 1.43, 7.3], [4.969, 0.081, 5.259], [8.703, 10.165, 10.662], [10.948, 2.04, 9.875], [9.686, 7.113, 7.518], [2.054, 5.402, 6.498], [6.137, 5.635, 0.431], [5.046, 0.842, 1.794], [10.86, 0.616, 2.429], [3.035, 8.86, 7.942]], "N": [[3.968, 10.386, 10.657], [8.171, 2.448, 5.371], [1.935, 7.61, 10.624], [6.372, 0.994, 3.546], [10.336, 5.973, 2.08], [9.009, 0.207, 4.074], [5.658, 9.324, 9.128], [4.21, 0.371, 7.865], [3.154, 4.958, 4.133], [6.479, 9.611, 0.815], [0.92, 9.28, 4.046], [7.923, 5.462, 3.591], [2.758, 6.413, 1.816], [0.04, 9.37, 6.924], [3.939, 3.158, 8.233], [9.784, 4.536, 7.297], [5.303, 8.962, 6.338], [8.682, 4.435, 0.874], [5.741, 3.908, 4.667], [9.538, 1.388, 0.58], [7.708, 7.094, 1.317], [5.953, 1.264, 9.409], [9.174, 9.403, 1.973], [3.548, 5.051, 10.587], [10.507, 8.511, 9.555], [0.663, 3.414, 5.569], [8.347, 2.787, 9.19], [1.529, 10.602, 9.125], [3.235, 2.366, 5.072], [7.065, 4.409, 7.055], [4.707, 7.478, 0.055], [0.076, 6.814, 5.515]], "O": [[6.991, 7.325, 7.629], [5.831, 3.768, 9.998], [10.68, 1.811, 7.417], [1.049, 2.675, 3.032], [1.053, 6.781, 8.232], [1.165, 3.609, 8.171], [3.973, 7.68, 4.052], [5.912, 1.989, 6.648], [2.17, 1.473, 11.008], [1.11, 0.812, 4.779], [2.717, 10.249, 5.981], [7.035, 2.289, 0.635], [0.272, 3.819, 0.409], [4.218, 2.941, 2.569], [7.736, 9.794, 7.489], [3.594, 7.061, 6.538], [7.211, 8.983, 3.482], [7.846, 5.526, 9.037], [3.287, 10.818, 3.485], [5.096, 5.711, 8.547], [8.691, 2.553, 2.81], [10.606, 6.026, 10.342], [5.954, 6.507, 5.267], [1.274, 10.258, 0.897], [5.312, 5.831, 2.79], [9.939, 10.968, 8.915], [9.437, 8.804, 4.91]], "Si": [[8.588, 2.68, 1.179], [6.916, 2.51, 10.024], [0.027, 8.537, 5.341], [7.922, 1.544, 3.931], [5.214, 9.017, 10.857], [4.756, 7.588, 5.508], [5.017, 1.898, 8.024], [3.702, 6.264, 3.199], [8.597, 5.888, 2.1], [0.587, 7.207, 9.75], [2.055, 10.438, 4.501], [8.743, 9.635, 3.662], [6.324, 5.43, 4.073], [1.597, 2.422, 4.547], [6.588, 5.773, 7.934], [0.059, 9.816, 8.6], [6.759, 3.216, 5.862], [10.979, 3.381, 7.103], [4.118, 3.523, 4.155], [3.214, 6.673, 0.155], [6.422, 8.886, 7.605], [4.965, 10.907, 9.293], [4.385, 4.365, 9.298], [7.494, 8.673, 1.86], [10.304, 5.061, 0.592], [2.206, 10.88, 10.724], [8.398, 4.128, 8.186]]}}, "run_times": ["melt and quench on the learned potential PET-MAD-S 1.6 (with VASP's single points, to correct its pressure), 6 runs (100 to 105 atoms): 3,263 to 3,988 s each on 4 vCPUs (Intel Xeon).", "r²SCAN+rVV10 relaxation in VASP, 6 runs (100 to 105 atoms): 501 to 18,382 s each on 16 vCPUs (AMD EPYC, Intel Xeon).", "r²SCAN response to a field in VASP, 3 runs (100 to 105 atoms): 1,662 to 3,136 s each on 16 vCPUs (AMD EPYC, Intel Xeon).", "r²SCAN+rVV10 force constants in VASP, 3 runs (100 to 105 atoms): 561 to 1,096 s each on 16 vCPUs (AMD EPYC).", "r²SCAN+rVV10 elastic constants in VASP, 6 runs (100 to 105 atoms): 930 to 5,457 s each on 16 vCPUs (AMD EPYC, Intel Xeon).", "HSE06 levels in VASP, 4 runs (100 to 105 atoms): 200 to 1,364 s each on 16 vCPUs (AMD EPYC).", "r²SCAN optical spectrum in VASP, 4 runs (100 to 105 atoms): 705 to 2,681 s each on 16 vCPUs (AMD EPYC).", "r²SCAN response to a field in VASP, with no result: 292 s on 16 vCPUs (Intel Xeon)."]}